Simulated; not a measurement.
{"formula": "YAu2In3", "space_group": "Pmc2_1", "property": "optical response and colour of a metal", "method": {"name": "r²SCAN", "program": "dft", "known_error": "In our tests on 21 metals, its reflectance near 633 nm missed the measured one by 4 percentage points in the median, but by 19 to 28 in copper, TiN and AuAl₂, and in an earlier test by 38 in VN."}, "notes": ["The spectrum is that of independent particles, without local fields or spin–orbit coupling. The free electrons' damping isn't calculated, but taken as 0.1 eV. The transitions between bands are smeared by 0.1 eV, and their lifetimes, which would smooth peaks and dips, are left out.", "A reflectance is a flat surface's at normal incidence, and the colour is that of its mirror reflection in daylight. They and ε are means over polarisations. The film is free-standing and has that mean ε, and the sunlight is AM1.5G. The sphere is far smaller than the wavelength, and a value for a range is a mean over photon energy.", "r²SCAN puts the filled d bands of Au too high, so any transitions from them begin too low, in a true metal by some tenths of an eV.", "The lowest plasmon is taken as the first energy at which ε₁ rises through zero with an ε₂ under 2, or under 5 if that zero is sharp. The strongest peak of energy loss can lie far higher. Over 8 eV ε₁ often grazes zero, so the plasmon can be many eV wide, and another zero could have counted. Its energy hasn't been tested against measurement."], "structure": {"cell": {"a": 4.366, "b": 8.308, "c": 7.468}, "sites": [["Y", "2a", 0, 0.082, 0], ["Au", "2a", 0, 0.3858, 0.2315], ["Au", "2b", 0.5, 0.115, 0.7156], ["In", "2a", 0, 0.3064, 0.6145], ["In", "2b", 0.5, 0.1984, 0.336], ["In", "2b", 0.5, 0.4075, 0.9394]], "relaxed_in": "r²SCAN", "starting_structure": "a calculated one from the Alexandria database"}, "values": {"unscreened_plasma_energy_of_free_electrons_eV": 3.59, "least_unscreened_plasma_energy_over_polarisations_eV": 2.9, "polarisation_of_plasmon_and_onset": "along a", "lowest_plasmon_eV": 11.93, "interband_onset_eV": null, "reflectance_percent": {"450 nm": 67, "550 nm": 68, "633 nm": 68, "650 nm": 68}, "permittivity_at_633_nm": {"ε1": -12, "ε2": 29}, "interband_ε2": {"0.5 eV": 79, "0.75 eV": 68, "1 eV": 71, "1.25 eV": 55, "1.5 eV": 39, "2 eV": 28, "3 eV": 13, "5 eV": 4.1}, "plasmonic_quality_−ε1/ε2_at_633_nm": 0.42, "colour_CIELAB": {"L*": 86, "a*": 0, "b*": 1, "C*": 1}, "sunlight_absorbed_by_an_opaque_piece_percent": 30, "daylight_through_a_10_nm_film_percent": 16, "width_of_hyperbolic_range_eV": 0.0, "absorption_of_a_small_sphere_in_water_um2_per_um3": {"400 to 700 nm": 12, "700 to 1350 nm": 3.0}, "mean_interband_ε2_from_800_to_2500_nm": 62}, "ground_state": {"method": "r²SCAN", "program": "dft", "energy_above_hull_meV_per_atom": 57, "magnetic_order": "none"}, "notes_on_the_results": {"notes": ["The free electrons' plasma energy is 3.59 eV (3.9 along a, 2.9 along b and 3.9 along c). The plasmon is given for light polarised along a, where the crystal conducts best. That polarisation's ε₁ first rises through zero at 0.71 eV, but with an ε₂ of 66 that is too damped to count as a plasmon. The lowest zero that is sharp, or has little loss, is the plasmon at 11.93 eV.", "For light polarised along a, the ε₂ of the transitions between bands is already over 1 at 0.3 eV, the lowest energy that is looked at, so no onset is given. A clear window, in which it stays under 1 just above the plasmon, is looked for only where the plasmon lies under 5 eV.", "The absorption of a small sphere of it in water has no strong, clear peak between 0.5 and 5 eV, but rises to 127 μm² per μm³ by 5 eV. The sphere's plasmon needs ε₁ near −3.5 and a small ε₂.", "From 0.34 eV to 0.70 eV, ε₁ is negative for one polarisation and positive for another, and that is the widest of several such stretches. But to count as hyperbolic it has to be larger in size than ε₂ in both, and no such range is 0.05 eV wide. Within that stretch it comes nearest at 0.49 eV, where ε is −20 + 89i along a, 19 + 85i along b and −15 + 97i along c."]}, "run_times": {"this_property": ["r²SCAN single point with independent-particle optics (12 atoms, 224 k-points, 112-point k-mesh for the optics, 177 bands, k·p interpolation between the k-points): 4.1 min on 4 vCPUs (Intel Xeon)."]}}